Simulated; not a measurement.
{"formula": "HfTiPd4", "space_group": "C2/m", "property": "electric field gradients and quadrupole couplings", "method": {"name": "r²SCAN", "program": "our DFT code", "known_error": "In our tests on 74 crystals, 83 quadrupole couplings of various elements lay typically 10% from the measured ones, and within 25% four times in five, though small ones can be far off."}, "notes": ["The gradients are for atoms at rest. Vzz is the tensor's principal value of largest size. A coupling is the size of eQVzz/h, for the isotope's tabulated quadrupole moment Q (Stone, IAEA, INDC(NDS)-0833, 2021). A site's number counts its element's sites in the structure's order.", "Spin–orbit coupling is left out, which can move the gradients at and beside Hf. In our tests it moved some heavy elements' by next to nothing, and Bi's in Bi₂Se₃ by over half."], "caution": "Some of these results are doubtful; see the notes after them.", "values": {"sites": {"Hf": {"Vzz_1e21_V_per_m2": -8.94, "asymmetry": 0.09, "isotope": "177Hf", "quadrupole_coupling_size_MHz": 729, "highest_NQR_line_MHz": 156}, "Ti": {"Vzz_1e21_V_per_m2": -1.42, "asymmetry": 0.44, "Vzz_axis": "at 48° to its shortest bond (to Pd)", "isotope": "49Ti", "quadrupole_coupling_size_MHz": 8.48, "highest_NQR_line_MHz": 1.78}, "Pd1": {"Vzz_1e21_V_per_m2": -9.35, "asymmetry": 0.39, "isotope": "105Pd", "quadrupole_coupling_size_MHz": 149, "highest_NQR_line_MHz": 43.5}, "Pd2": {"Vzz_1e21_V_per_m2": -9.13, "asymmetry": 0.37, "isotope": "105Pd", "quadrupole_coupling_size_MHz": 146, "highest_NQR_line_MHz": 42.6}}}, "structure": {"cell": {"a": 4.72, "b": 8.668, "c": 4.714, "beta": 94.7}, "sites": [["Hf", "2a", 0, 0, 0], ["Ti", "2d", 0, 0.5, 0.5], ["Pd", "4g", 0, 0.3408, 0], ["Pd", "4h", 0, 0.1614, 0.5]], "relaxed_in": "r²SCAN", "starting_structure": "a calculated one from the Alexandria database"}, "ground_state": {"method": "r²SCAN", "program": "our DFT code", "energy_above_hull_meV_per_atom": 52, "magnetic_order": "none"}, "notes_on_the_results": {"notes": ["The gradient at Pd1 and Pd2 is what is left of large parts that cancel. In our repeats of gradients over 0.3 × 10²¹ V/m² that passed our other checks, our DFT code's and VASP's sizes differed by over a quarter at 3 of 36 sites of Pd and 12 of 55 of Pt.", "At Hf, Pd1 and Pd2, a coarser mesh of k-points may change the gradient by up to a quarter, or by 0.04 × 10²¹ V/m² where it is small."]}, "run_times": {"this_property": ["Our DFT code, r²SCAN single point with electric field gradients, 2 runs (6 atoms): 19 s (2,000 k-points) and 35 s (4,320 k-points) on 16 vCPUs (AMD EPYC)."]}}